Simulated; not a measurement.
{"formula": "Sr2EuRuO6", "space_group": "P2_1/c", "property": "relaxed structure and formation energy", "method": {"name": "r²SCAN", "program": "dft", "known_error": "On oxides and halides in our tests, it missed measured formation enthalpies by 0.07 eV per atom and volumes by 1% on average. Its competing phases and elements may have used any of our builds. Put on one zero, their energies agreed within 0.13 meV per atom in nine of ten, but about one magnetic run in fifty ended in another state."}, "notes": ["A learned potential took the relaxation's first steps, and DFT finished it. No distortion of lower symmetry was looked for, except any that an order of spins or orbitals brings, so the crystal may be unstable against one.", "The hull is built from a list of measured and predicted phases of these elements, in the same method. Most of those were relaxed by a learned potential and then loosely by DFT, which in a few left the potential's cell as it was.", "In our tests the cohesive energies of 22 transition metals missed by 0.4 eV per atom on average, and a compound carries its elements' errors in proportion.", "A label such as O1 counts that element's sites, in the structure's order.", "Our list of phases has no other structure of this formula, so none was compared.", "r²SCAN puts Eu's filled 4f levels too high, which narrows the gap of a compound of divalent Eu or closes it, and its volume can be 5% too small. It also binds trivalent Eu too weakly, by about 0.6 eV for each Eu atom beyond its usual error, in our test against measurement.", "Beside the open 4f shell of trivalent Ce, Eu or Yb, the gap in r²SCAN usually opens at the 4f levels, and was 4 to 8 times too narrow in our tests on five oxides.", "The calculation leaves out spin–orbit coupling, which is strong on Ru, and can change or remove the moments, and with them the order and any gap.", "r²SCAN can choose the wrong magnetic order, or give one to a crystal that really has none."], "caution": "Some of these results are doubtful; see the notes after them.", "values": {"formation_energy_eV_per_atom": -2.53, "energy_above_hull_meV_per_atom": 0, "cohesive_energy_eV_per_atom": 5.44, "band_gap_eV": 0.45, "gap_is_direct": false, "least_direct_gap_eV": 0.61, "density_g_per_cm3": 6.22, "volume_Å3_per_atom": 14.0, "magnetic_order": "antiferromagnetic", "kind_of_order_is_decided_in_this_method": true, "net_moment_μB_per_formula_unit": 0.0, "dimensions_of_bonding": 3, "is_polar": false, "nearest_neighbours_Å": {"Ru–O": 1.95, "Eu–O": 2.26, "Sr–O": 2.53}, "neighbours": {"Sr": "8 O at 2.53 to 2.93 Å [2 more O at 3.31 to 3.36 Å]", "Eu": "6 O (2 at 2.26 and 4 at 2.28 Å) [EuO₆ octahedron]", "Ru": "6 O (2 at 1.95 and 4 at 1.96 Å) [RuO₆ octahedron]", "O1": "1 Ru at 1.96 Å, 1 Eu at 2.26 Å and 2 Sr at 2.54 and 2.63 Å", "O2": "1 Ru at 1.95 Å, 1 Eu at 2.28 Å and 3 Sr (1 at 2.53, 1 at 2.77 and 1 at 2.93 Å)", "O3": "1 Ru at 1.96 Å, 1 Eu at 2.28 Å and 3 Sr (1 at 2.55, 1 at 2.76 and 1 at 2.89 Å)"}, "shortest_distances_of_other_pairs_Å": {"Sr–Ru": 3.39, "Sr–Eu": 3.4}, "lowest_mixture_of_other_formulas": [{"formula": "Sr4Ru2O9", "space_group": "P321", "share_of_atoms": 0.75, "formation_energy_eV_per_atom": -2.319, "structure_is_from": "the Materials Project"}, {"formula": "Eu2O3", "space_group": "Ia-3", "share_of_atoms": 0.25, "formation_energy_eV_per_atom": -3.137}], "energy_above_that_mixture_meV_per_atom": -7}, "structure": {"cell": {"a": 5.786, "b": 5.887, "c": 9.987, "beta": 124.62}, "sites": [["Sr", "4e", 0.2614, 0.0408, 0.7508], ["Eu", "2a", 0, 0, 0], ["Ru", "2d", 0.5, 0, 0.5], ["O", "4e", 0.191, 0.0223, 0.2695], ["O", "4e", 0.272, 0.6929, 0.0412], ["O", "4e", 0.3543, 0.2301, 0.0444]], "relaxed_in": "r²SCAN", "before_relaxation": {"source": "a calculated one from the Open Quantum Materials Database", "space_group": "P2_1/c", "cell": {"a": 5.772, "b": 5.923, "c": 10.009, "beta": 124.75}, "sites": [["Sr", "4e", 0.2631, 0.0529, 0.7495], ["Eu", "2a", 0, 0, 0], ["Ru", "2d", 0.5, 0, 0.5], ["O", "4e", 0.1818, 0.0301, 0.2755], ["O", "4e", 0.2764, 0.6835, 0.0471], ["O", "4e", 0.3781, 0.2285, 0.0537]]}}, "notes_on_the_results": {"notes": ["Through its 8 O, Sr shares faces with 1 Eu and 1 Ru, edges with 4 Sr, 2 Eu and 2 Ru, and corners with 6 Sr, 1 Eu and 1 Ru. Through its 6 O, Eu shares faces with 2 Sr, edges with 4 Sr, and corners with 2 Sr and 6 Ru. Through its 6 O, Ru shares faces with 2 Sr, edges with 4 Sr, and corners with 2 Sr and 6 Eu.", "The formation energy is relative to fcc Sr (ferromagnetic in r²SCAN, unlike the real metal; the moments lower that metal by about 8 meV per Sr atom), distorted bcc Eu (antiferromagnetic in r²SCAN), hcp Ru and O₂ molecules.", "The relaxed crystal is itself among the listed phases, one built by analogy with a form of Sr₂GdRuO₆.", "Its Eu has a moment of about 6 μB, which marks it as trivalent, or nearly so. The real trivalent ion has no moment in its ground state, since its orbital moment, which is left out here, cancels its spin. r²SCAN also puts its one empty majority-spin 4f level at or just above the Fermi level, which closes any real gap or makes it far too narrow.", "The band gap is indirect, from the zone-boundary point k = (0, 0, 0.5) to the zone-boundary point k = (0, 0.5, 0). The least direct gap lies at the zone-boundary point k = (0, 0.5, 0.5). Here k is in the reciprocal axes of the conventional cell."]}, "run_times": {"relaxation_and_ground_state": ["r²SCAN single point (20 atoms, 36 k-points, spin-polarised): 33 s on 4 vCPUs (AMD EPYC).", "r²SCAN single point, 24 runs (spin-polarised): from 12 s (20 atoms, 72 k-points, light settings) to 38 s (20 atoms, 150 k-points) on 16 vCPUs (AMD EPYC), summing to 11 min.", "r²SCAN relaxation, 3 runs (20 atoms, 72 k-points, spin-polarised, 5 steps): 28 to 32 s each on 16 vCPUs (AMD EPYC), summing to 91 s.", "r²SCAN single point with band energies, 2 runs (20 atoms, 150 k-points, spin-polarised): 51 s (bands at 66 k-points) and 60 s (bands at 260 k-points) on 16 vCPUs (AMD EPYC).", "Together these used 3.8 vCPU-hours."]}}